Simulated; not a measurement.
{"material": "amorphous Be₀.₆Nd₀.₄O₁.₂ on InP", "family": "amorphous insulators on silicon, germanium and other cubic channels", "design": {"channel": "InP", "host": "Be", "guest": "Nd", "share": 0.4, "nitrogen": 0}, "what": "one periodic stack of amorphous Be₀.₆Nd₀.₄O₁.₂ and InP(001), with two interfaces", "formula": "Be45In48Nd30O102P40", "method": "A stack is periodic, with two abrupt interfaces on InP(001), and has no native oxide, interlayer, hydrogen or fixed charge. Both of the channel's faces end in In. The insulator has just enough extra anions to take the electrons of the faces' cut bonds. The insulator was melted and quenched between the faces by the learned potential PET-MAD, with every mass set to 25 u, under restraints that keep the channel whole, its back bonds free of anions, the anions apart and the film unpolarised. Then r²SCAN relaxed it for up to about eight steps at one k-point, with the channel's inner planes held, and lined up the two sides by the potentials at their atoms. The insulator's edges are medians over 6 cells of the glass alone, which PET-MAD quenched and r²SCAN relaxed. They are from PBE0 with 1/ε∞ of exact exchange, in one snapshot of PET-MAD's zero-point and 300 K vibrations. The channel's edges are HSE06's at r²SCAN's lattice, with the valence edge raised as spin–orbit coupling raises r²SCAN's. The code is our DFT code, but for the channel's lattice and spin–orbit shift and the glass's ε∞, which are VASP's.", "check_against_measurements": {"summary": "This method failed its check, against internal photoemission from one group on 12 channels and photoemission from seven groups on silicon. Between channels, a change in the insulator's conduction edge over the channel's valence edge was 0.68 eV off (root mean square), where 0.5 was allowed and predicting no change gives 0.70. A change of insulator was 0.69 eV off for electrons, against 0.64, and 0.87 for holes, against 0.92. Without silica, both were about twice as far off as predicting no change. Against internal photoemission, the conduction edges of insulators other than silica lay 0.5 eV too low on silicon, on average, and 0.5 eV too high on germanium. Barriers for holes were 0.7 eV too high on average, and Al₂O₃'s and HfO₂'s on silicon 0.9 to 2.3 eV too high. Nine of the alloy channels weren't compared, SiGe among them. The channel's gap, which the barrier for electrons subtracts, is unchecked, as are the density, the permittivity and the bonds.", "properties": {}}, "known_limit": "Where our DFT code holds a lanthanide's 4f shell in the core, it uses pslibrary's PAW files with an added f projector. That projector was set by agreement with VASP, so a repeat in VASP isn't wholly independent.", "caveats": ["The potential feels no long-range field, and it sets where the ions near the interface end up, and so the interface's dipole. Melting eight pairs again in r²SCAN moved their mean barriers by up to 0.7 eV, and the standard errors leave that out.", "A stack has a gap if r²SCAN gives it over 0.3 eV at its one k-point. The others are averaged in, and the mean is unsound if they are the majority.", "The learned potential treated Nd as La. DFT has Nd with its 4f shell in the core, so the edges leave out any 4f levels.", "By our own rule, a cell is partly crystallised if its cations' strongest Bragg peak is over half a perfect crystal's. Glassy ones have 0.15 to 0.4 of it, and some lie between.", "The hybrid's gaps of these glasses can miss those of real films by about 2 eV either way. Silica's is 9.9 eV against a measured 8.9 (Afanas'ev and Stesmans, 2000)."], "this_stack": {"electron_barrier_ev": 2.339, "hole_barrier_ev": 2.346, "r2scan_gap_at_one_k_point_ev": 1.815}, "mean_of_all_stacks": {"electron_barrier_ev": 2.689, "hole_barrier_ev": 1.997, "percent_with_a_gap": 100.0}, "partly_crystallised": false, "strongest_bragg_peak_of_the_cations": 0.114, "mean_atom_of_the_channel_faces": {"bonds_to_insulator_anions": 2.312, "bonds_to_insulator_cations": 0.125, "bonds_along_the_face": 0.0, "share_with_under_four_bonds": 0.0}, "largest_force_left_ev_angstrom": 0.334, "quench_ps": 14.4, "structure_from_learned_potential": {"lattice_angstrom": [[11.81, 0.0, 0.0], [0.0, 11.81, 0.0], [0.0, 0.0, 32.688]], "sites_fractional": [["In", 0.0159, 0.0353, 0.4547], ["In", 0.2581, 0.2364, 0.439], ["In", 0.0048, 0.5201, 0.4495], ["In", 0.2377, 0.7403, 0.4545], ["In", 0.5417, 0.0176, 0.4463], ["In", 0.7735, 0.2685, 0.4588], ["In", 0.5299, 0.542, 0.4557], ["In", 0.7775, 0.7389, 0.4572], ["P", 0.1329, 0.3831, 0.4062], ["P", 0.393, 0.1151, 0.401], ["P", 0.1252, 0.8834, 0.4112], ["P", 0.3801, 0.6329, 0.4102], ["P", 0.6351, 0.3895, 0.4122], ["P", 0.8777, 0.1363, 0.4086], ["P", 0.6447, 0.8671, 0.4074], ["P", 0.8815, 0.6318, 0.4019], ["In", 0.0051, 0.2569, 0.3619], ["In", 0.2508, 0.9983, 0.361], ["In", 0.0081, 0.7603, 0.3609], ["In", 0.2575, 0.5053, 0.3616], ["In", 0.5115, 0.2613, 0.3625], ["In", 0.7552, 0.0037, 0.3622], ["In", 0.506, 0.7574, 0.3623], ["In", 0.7518, 0.5026, 0.3609], ["P", 0.125, 0.125, 0.3161], ["P", 0.375, 0.375, 0.3161], ["P", 0.125, 0.625, 0.3161], ["P", 0.375, 0.875, 0.3161], ["P", 0.625, 0.125, 0.3161], ["P", 0.875, 0.375, 0.3161], ["P", 0.625, 0.625, 0.3161], ["P", 0.875, 0.875, 0.3161], ["In", 0.0, 0.0, 0.271], ["In", 0.25, 0.25, 0.271], ["In", 0.0, 0.5, 0.271], ["In", 0.25, 0.75, 0.271], ["In", 0.5, 0.0, 0.271], ["In", 0.75, 0.25, 0.271], ["In", 0.5, 0.5, 0.271], ["In", 0.75, 0.75, 0.271], ["P", 0.125, 0.375, 0.2258], ["P", 0.375, 0.125, 0.2258], ["P", 0.125, 0.875, 0.2258], ["P", 0.375, 0.625, 0.2258], ["P", 0.625, 0.375, 0.2258], ["P", 0.875, 0.125, 0.2258], ["P", 0.625, 0.875, 0.2258], ["P", 0.875, 0.625, 0.2258], ["In", 0.0, 0.25, 0.1806], ["In", 0.25, 0.0, 0.1806], ["In", 0.0, 0.75, 0.1806], ["In", 0.25, 0.5, 0.1806], ["In", 0.5, 0.25, 0.1806], ["In", 0.75, 0.0, 0.1806], ["In", 0.5, 0.75, 0.1806], ["In", 0.75, 0.5, 0.1806], ["P", 0.125, 0.125, 0.1355], ["P", 0.375, 0.375, 0.1355], ["P", 0.125, 0.625, 0.1355], ["P", 0.375, 0.875, 0.1355], ["P", 0.625, 0.125, 0.1355], ["P", 0.875, 0.375, 0.1355], ["P", 0.625, 0.625, 0.1355], ["P", 0.875, 0.875, 0.1355], ["In", 0.9982, 0.9995, 0.0898], ["In", 0.2539, 0.2484, 0.0919], ["In", 0.0051, 0.4978, 0.0902], ["In", 0.255, 0.7431, 0.0883], ["In", 0.5054, 0.9942, 0.0899], ["In", 0.7551, 0.2456, 0.0901], ["In", 0.4959, 0.5041, 0.0906], ["In", 0.7447, 0.756, 0.0884], ["P", 0.1378, 0.3753, 0.0447], ["P", 0.3824, 0.1286, 0.0468], ["P", 0.1251, 0.8741, 0.0446], ["P", 0.3687, 0.6099, 0.0411], ["P", 0.6322, 0.3806, 0.0488], ["P", 0.8712, 0.1189, 0.0416], ["P", 0.6267, 0.8827, 0.04], ["P", 0.8792, 0.6222, 0.0446], ["In", 0.0257, 0.2301, 0.0068], ["In", 0.257, 0.0033, 0.0047], ["In", 0.9814, 0.7608, 0.0007], ["In", 0.2656, 0.4504, 0.9878], ["In", 0.508, 0.2601, 0.0047], ["In", 0.7376, 0.0264, 0.9847], ["In", 0.5143, 0.7295, 0.0021], ["In", 0.7493, 0.5055, 0.0013], ["Nd", 0.0101, 0.4085, 0.6025], ["O", 0.1821, 0.3264, 0.9364], ["O", 0.3512, 0.2673, 0.4909], ["O", 0.7871, 0.6742, 0.7259], ["Nd", 0.7542, 0.165, 0.7624], ["O", 0.129, 0.8916, 0.6675], ["O", 0.3007, 0.1393, 0.781], ["O", 0.8492, 0.0778, 0.9296], ["Nd", 0.0407, 0.2044, 0.7309], ["Be", 0.9984, 0.5198, 0.7033], ["Be", 0.0404, 0.9833, 0.5416], ["O", 0.0991, 0.8048, 0.8044], ["Nd", 0.1256, 0.6728, 0.8888], ["O", 0.4202, 0.5968, 0.8039], ["Be", 0.0889, 0.22, 0.8685], ["O", 0.2349, 0.2572, 0.6193], ["O", 0.6308, 0.6188, 0.9755], ["Be", 0.7956, 0.3713, 0.8027], ["O", 0.1171, 0.6329, 0.4789], ["Be", 0.9711, 0.15, 0.5539], ["Be", 0.3745, 0.9151, 0.5169], ["O", 0.6926, 0.6366, 0.6587], ["Be", 0.3437, 0.7223, 0.5557], ["Nd", 0.7205, 0.9608, 0.8645], ["O", 0.4253, 0.9753, 0.6179], ["Be", 0.7175, 0.4006, 0.6183], ["Be", 0.8663, 0.6112, 0.7613], ["O", 0.3531, 0.3869, 0.5703], ["O", 0.062, 0.7694, 0.9461], ["Nd", 0.5335, 0.2453, 0.5207], ["O", 0.1703, 0.3214, 0.768], ["Be", 0.0663, 0.6835, 0.7204], ["Be", 0.7363, 0.0993, 0.5908], ["O", 0.6059, 0.1491, 0.9701], ["Nd", 0.4543, 0.0058, 0.7958], ["Be", 0.7149, 0.5769, 0.7024], ["Be", 0.5838, 0.2932, 0.6151], ["Be", 0.7753, 0.8472, 0.9392], ["O", 0.0251, 0.4799, 0.5392], ["Be", 0.3894, 0.0372, 0.5785], ["O", 0.2063, 0.1268, 0.7046], ["O", 0.5136, 0.9398, 0.8628], ["Be", 0.3512, 0.6221, 0.9295], ["O", 0.6389, 0.1612, 0.704], ["Be", 0.2834, 0.496, 0.582], ["Be", 0.9996, 0.7625, 0.7795], ["O", 0.8644, 0.1717, 0.5829], ["Nd", 0.2626, 0.3911, 0.6709], ["Be", 0.4179, 0.4749, 0.5419], ["O", 0.0161, 0.3217, 0.8783], ["O", 0.7922, 0.4634, 0.7056], ["O", 0.6685, 0.7839, 0.8262], ["Nd", 0.8239, 0.2646, 0.9106], ["O", 0.077, 0.0732, 0.5723], ["O", 0.6488, 0.149, 0.8778], ["O", 0.6497, 0.2078, 0.5832], ["O", 0.7046, 0.8675, 0.6968], ["Be", 0.7226, 0.4603, 0.7483], ["O", 0.0327, 0.6255, 0.6753], ["Be", 0.0343, 0.8856, 0.8334], ["Be", 0.345, 0.8316, 0.9318], ["Nd", 0.4074, 0.6526, 0.7332], ["O", 0.3445, 0.945, 0.954], ["Be", 0.7389, 0.1988, 0.6719], ["Be", 0.3697, 0.271, 0.6018], ["O", 0.3549, 0.3619, 0.8052], ["O", 0.6553, 0.0108, 0.7884], ["O", 0.817, 0.3877, 0.5896], ["Nd", 0.5452, 0.3458, 0.7013], ["O", 0.1137, 0.1246, 0.8988], ["O", 0.9064, 0.0326, 0.7453], ["Be", 0.7707, 0.2714, 0.5661], ["O", 0.3579, 0.5862, 0.5583], ["O", 0.0917, 0.8725, 0.5305], ["Nd", 0.5708, 0.4843, 0.9261], ["Be", 0.8882, 0.1308, 0.6281], ["O", 0.6059, 0.4385, 0.5979], ["O", 0.7461, 0.4159, 0.9463], ["O", 0.5171, 0.4595, 0.5129], ["O", 0.685, 0.3105, 0.6501], ["Be", 0.2248, 0.904, 0.8675], ["O", 0.2318, 0.7691, 0.5803], ["O", 0.8475, 0.2401, 0.699], ["O", 0.3134, 0.7972, 0.5105], ["O", 0.4625, 0.287, 0.6365], ["O", 0.4126, 0.7282, 0.9476], ["O", 0.2043, 0.7079, 0.7197], ["O", 0.6644, 0.9218, 0.9368], ["O", 0.966, 0.3152, 0.9564], ["Be", 0.9851, 0.3715, 0.5163], ["Be", 0.2584, 0.2601, 0.8], ["O", 0.2926, 0.5025, 0.7506], ["Nd", 0.3151, 0.3832, 0.8829], ["Nd", 0.7377, 0.517, 0.5343], ["Nd", 0.0399, 0.4495, 0.8102], ["O", 0.4198, 0.3777, 0.9662], ["Be", 0.4219, 0.8445, 0.616], ["O", 0.7272, 0.335, 0.843], ["Be", 0.2034, 0.0892, 0.81], ["Nd", 0.0099, 0.9666, 0.9323], ["O", 0.9819, 0.5682, 0.8637], ["O", 0.995, 0.1032, 0.6531], ["O", 0.6317, 0.1509, 0.4703], ["Be", 0.3248, 0.1526, 0.7304], ["Nd", 0.0233, 0.6784, 0.5396], ["O", 0.1456, 0.1195, 0.9759], ["Be", 0.1977, 0.1866, 0.9358], ["O", 0.15, 0.1313, 0.4745], ["O", 0.1945, 0.2165, 0.84], ["Nd", 0.6279, 0.8329, 0.5386], ["O", 0.9369, 0.0414, 0.5174], ["O", 0.7359, 0.3121, 0.5205], ["O", 0.6072, 0.5343, 0.7324], ["O", 0.3175, 0.168, 0.9098], ["O", 0.6347, 0.6604, 0.4869], ["Be", 0.9399, 0.6616, 0.6454], ["O", 0.0942, 0.0509, 0.7865], ["O", 0.6973, 0.6787, 0.5804], ["O", 0.7889, 0.8751, 0.4975], ["O", 0.0217, 0.2692, 0.5417], ["O", 0.2995, 0.9784, 0.5493], ["Be", 0.7797, 0.6692, 0.6178], ["O", 0.5189, 0.339, 0.8726], ["O", 0.095, 0.889, 0.8746], ["O", 0.2377, 0.5651, 0.9403], ["O", 0.8562, 0.7622, 0.6489], ["O", 0.4111, 0.773, 0.6558], ["O", 0.0041, 0.8011, 0.7337], ["Nd", 0.5556, 0.0029, 0.6776], ["Be", 0.8715, 0.3662, 0.6959], ["Be", 0.8191, 0.9771, 0.5242], ["Nd", 0.7579, 0.8428, 0.7679], ["O", 0.8904, 0.7082, 0.7953], ["O", 0.7977, 0.5053, 0.7876], ["O", 0.2137, 0.5171, 0.8362], ["O", 0.4583, 0.7774, 0.5769], ["Be", 0.2168, 0.8638, 0.5462], ["O", 0.856, 0.8734, 0.9764], ["Be", 0.056, 0.3369, 0.9245], ["Nd", 0.2187, 0.2012, 0.5371], ["Nd", 0.4897, 0.0617, 0.9193], ["O", 0.0, 0.5729, 0.7467], ["O", 0.9166, 0.3849, 0.4766], ["Be", 0.6246, 0.2665, 0.8624], ["Nd", 0.1872, 0.0626, 0.6374], ["O", 0.3976, 0.1644, 0.5718], ["O", 0.67, 0.3439, 0.7648], ["O", 0.9177, 0.9422, 0.8208], ["O", 0.6205, 0.5757, 0.864], ["Nd", 0.4811, 0.7324, 0.8532], ["Nd", 0.5559, 0.4536, 0.813], ["Be", 0.299, 0.3733, 0.7579], ["Nd", 0.2156, 0.71, 0.647], ["O", 0.2649, 0.0131, 0.8456], ["Nd", 0.8035, 0.6493, 0.8574], ["O", 0.9015, 0.2988, 0.7872], ["O", 0.7355, 0.9943, 0.5608], ["Nd", 0.9259, 0.9299, 0.6808], ["Nd", 0.1992, 0.8931, 0.7437], ["O", 0.3996, 0.5266, 0.6705], ["O", 0.1905, 0.5145, 0.6135], ["O", 0.3828, 0.8371, 0.7719], ["O", 0.8263, 0.8113, 0.8982], ["Nd", 0.5228, 0.6115, 0.6197], ["Be", 0.3076, 0.5149, 0.8011], ["Be", 0.7536, 0.7457, 0.6836], ["O", 0.4214, 0.0546, 0.7215], ["O", 0.2985, 0.8105, 0.8874], ["Be", 0.2384, 0.1173, 0.8759], ["O", 0.7676, 0.0872, 0.6418], ["O", 0.0031, 0.3971, 0.6868], ["O", 0.4898, 0.9541, 0.5036], ["O", 0.4087, 0.5648, 0.8934], ["Be", 0.9713, 0.0093, 0.7857], ["O", 0.9087, 0.6012, 0.6059], ["O", 0.8703, 0.6372, 0.502], ["O", 0.3606, 0.2924, 0.724]]}, "structure_after_r2scan": {"lattice_angstrom": [[11.81, 0.0, 0.0], [0.0, 11.81, 0.0], [0.0, 0.0, 32.688]], "sites_fractional": [["In", 0.0075, 0.0342, 0.455], ["In", 0.2498, 0.2352, 0.4404], ["In", 0.9813, 0.5098, 0.4553], ["In", 0.222, 0.7329, 0.4575], ["In", 0.5308, 0.0131, 0.4476], ["In", 0.7638, 0.2639, 0.4603], ["In", 0.5168, 0.5379, 0.4565], ["In", 0.7616, 0.7226, 0.4577], ["P", 0.1254, 0.3839, 0.4086], ["P", 0.3865, 0.1142, 0.4019], ["P", 0.1205, 0.8818, 0.4125], ["P", 0.3694, 0.6323, 0.4115], ["P", 0.6289, 0.3886, 0.4131], ["P", 0.8693, 0.1335, 0.4086], ["P", 0.6409, 0.8649, 0.4095], ["P", 0.877, 0.6268, 0.4019], ["In", 0.0026, 0.255, 0.3633], ["In", 0.247, 0.9951, 0.3616], ["In", 0.0051, 0.7566, 0.362], ["In", 0.2515, 0.5003, 0.3625], ["In", 0.5078, 0.2583, 0.3632], ["In", 0.7519, 0.9994, 0.3626], ["In", 0.5021, 0.7542, 0.3636], ["In", 0.7486, 0.4995, 0.3612], ["P", 0.125, 0.125, 0.3161], ["P", 0.375, 0.375, 0.3161], ["P", 0.125, 0.625, 0.3161], ["P", 0.375, 0.875, 0.3161], ["P", 0.625, 0.125, 0.3161], ["P", 0.875, 0.375, 0.3161], ["P", 0.625, 0.625, 0.3161], ["P", 0.875, 0.875, 0.3161], ["In", 0.0, 0.0, 0.271], ["In", 0.25, 0.25, 0.271], ["In", 0.0, 0.5, 0.271], ["In", 0.25, 0.75, 0.271], ["In", 0.5, 0.0, 0.271], ["In", 0.75, 0.25, 0.271], ["In", 0.5, 0.5, 0.271], ["In", 0.75, 0.75, 0.271], ["P", 0.125, 0.375, 0.2258], ["P", 0.375, 0.125, 0.2258], ["P", 0.125, 0.875, 0.2258], ["P", 0.375, 0.625, 0.2258], ["P", 0.625, 0.375, 0.2258], ["P", 0.875, 0.125, 0.2258], ["P", 0.625, 0.875, 0.2258], ["P", 0.875, 0.625, 0.2258], ["In", 0.0, 0.25, 0.1806], ["In", 0.25, 0.0, 0.1806], ["In", 0.0, 0.75, 0.1806], ["In", 0.25, 0.5, 0.1806], ["In", 0.5, 0.25, 0.1806], ["In", 0.75, 0.0, 0.1806], ["In", 0.5, 0.75, 0.1806], ["In", 0.75, 0.5, 0.1806], ["P", 0.125, 0.125, 0.1355], ["P", 0.375, 0.375, 0.1355], ["P", 0.125, 0.625, 0.1355], ["P", 0.375, 0.875, 0.1355], ["P", 0.625, 0.125, 0.1355], ["P", 0.875, 0.375, 0.1355], ["P", 0.625, 0.625, 0.1355], ["P", 0.875, 0.875, 0.1355], ["In", 0.9955, 0.0021, 0.0892], ["In", 0.2507, 0.2495, 0.0908], ["In", 0.0044, 0.4965, 0.0892], ["In", 0.2512, 0.7468, 0.0889], ["In", 0.5017, 0.9965, 0.0887], ["In", 0.7551, 0.2448, 0.0895], ["In", 0.4969, 0.5033, 0.0905], ["In", 0.7429, 0.7551, 0.0878], ["P", 0.1323, 0.3718, 0.0421], ["P", 0.3726, 0.125, 0.0445], ["P", 0.1176, 0.8705, 0.0445], ["P", 0.3726, 0.6187, 0.0417], ["P", 0.6251, 0.3745, 0.0481], ["P", 0.8657, 0.1162, 0.04], ["P", 0.6224, 0.8809, 0.0389], ["P", 0.8696, 0.6148, 0.0436], ["In", 0.0197, 0.2252, 0.0024], ["In", 0.2459, 0.9969, 0.002], ["In", 0.968, 0.7604, 0.0016], ["In", 0.2719, 0.471, 0.994], ["In", 0.4984, 0.2583, 0.0028], ["In", 0.7248, 0.0214, 0.983], ["In", 0.5139, 0.7318, 0.9965], ["In", 0.7393, 0.4958, 0.9989], ["Nd", 0.9993, 0.4207, 0.5997], ["O", 0.1602, 0.3031, 0.9278], ["O", 0.3417, 0.2627, 0.4927], ["O", 0.7605, 0.6686, 0.7298], ["Nd", 0.7271, 0.16, 0.7611], ["O", 0.1047, 0.8842, 0.6697], ["O", 0.2852, 0.1317, 0.7795], ["O", 0.8293, 0.0672, 0.9267], ["Nd", 0.0147, 0.2058, 0.7297], ["Be", 0.9773, 0.5123, 0.7052], ["Be", 0.0318, 0.9707, 0.5443], ["O", 0.0825, 0.7988, 0.8013], ["Nd", 0.1076, 0.6593, 0.8918], ["O", 0.4012, 0.5882, 0.8055], ["Be", 0.0676, 0.2032, 0.8659], ["O", 0.2314, 0.2288, 0.6128], ["O", 0.6255, 0.6127, 0.9723], ["Be", 0.7801, 0.3629, 0.8045], ["O", 0.0892, 0.64, 0.4787], ["Be", 0.9674, 0.147, 0.558], ["Be", 0.3629, 0.9038, 0.5166], ["O", 0.652, 0.6495, 0.6651], ["Be", 0.343, 0.7158, 0.5582], ["Nd", 0.6948, 0.9534, 0.865], ["O", 0.3932, 0.9638, 0.6204], ["Be", 0.6938, 0.3921, 0.6179], ["Be", 0.8433, 0.6044, 0.764], ["O", 0.3462, 0.3759, 0.5722], ["O", 0.047, 0.7634, 0.9467], ["Nd", 0.5234, 0.2424, 0.5207], ["O", 0.1511, 0.3134, 0.7684], ["Be", 0.0412, 0.6767, 0.7207], ["Be", 0.7275, 0.0866, 0.5895], ["O", 0.5889, 0.14, 0.969], ["Nd", 0.4304, 0.9907, 0.7957], ["Be", 0.6797, 0.577, 0.7075], ["Be", 0.57, 0.2504, 0.6189], ["Be", 0.7604, 0.8425, 0.9381], ["O", 0.0128, 0.4762, 0.5343], ["Be", 0.376, 0.0266, 0.5791], ["O", 0.1903, 0.1622, 0.6985], ["O", 0.4907, 0.9312, 0.8627], ["Be", 0.3386, 0.6115, 0.9262], ["O", 0.6131, 0.1462, 0.7026], ["Be", 0.2751, 0.4831, 0.5856], ["Be", 0.9791, 0.7548, 0.7788], ["O", 0.8535, 0.1649, 0.5833], ["Nd", 0.2669, 0.3488, 0.6667], ["Be", 0.4091, 0.467, 0.5451], ["O", 0.9878, 0.3023, 0.8741], ["O", 0.7475, 0.4544, 0.7055], ["O", 0.651, 0.7818, 0.8266], ["Nd", 0.8048, 0.2539, 0.9089], ["O", 0.0663, 0.0639, 0.5744], ["O", 0.6285, 0.1391, 0.8784], ["O", 0.6379, 0.1944, 0.5822], ["O", 0.6891, 0.8678, 0.7003], ["Be", 0.6945, 0.4536, 0.7515], ["O", 0.005, 0.6189, 0.6775], ["Be", 0.0142, 0.8727, 0.832], ["Be", 0.3345, 0.8195, 0.9292], ["Nd", 0.3818, 0.6349, 0.7341], ["O", 0.3392, 0.9294, 0.9537], ["Be", 0.7161, 0.1844, 0.6724], ["Be", 0.3635, 0.2513, 0.5988], ["O", 0.3353, 0.3554, 0.8075], ["O", 0.6321, 0.0068, 0.7895], ["O", 0.8018, 0.385, 0.5921], ["Nd", 0.5344, 0.3506, 0.7012], ["O", 0.0936, 0.1024, 0.8945], ["O", 0.8771, 0.0261, 0.7444], ["Be", 0.7614, 0.2678, 0.567], ["O", 0.3482, 0.578, 0.563], ["O", 0.0818, 0.8548, 0.5399], ["Nd", 0.5564, 0.4806, 0.9248], ["Be", 0.8725, 0.1254, 0.6295], ["O", 0.5929, 0.4525, 0.5988], ["O", 0.7246, 0.4004, 0.9449], ["O", 0.5061, 0.4531, 0.5144], ["O", 0.6633, 0.2967, 0.6489], ["Be", 0.2035, 0.8844, 0.8639], ["O", 0.2514, 0.7845, 0.5899], ["O", 0.8184, 0.2332, 0.7003], ["O", 0.2999, 0.7844, 0.5148], ["O", 0.4477, 0.2618, 0.6369], ["O", 0.4096, 0.7162, 0.942], ["O", 0.1796, 0.6955, 0.7191], ["O", 0.6457, 0.9115, 0.936], ["O", 0.9486, 0.3064, 0.9533], ["Be", 0.9817, 0.3579, 0.5165], ["Be", 0.2392, 0.2516, 0.7998], ["O", 0.2673, 0.4966, 0.7543], ["Nd", 0.3006, 0.3696, 0.8841], ["Nd", 0.6996, 0.5094, 0.5384], ["Nd", 0.0222, 0.4412, 0.8118], ["O", 0.4091, 0.3807, 0.9651], ["Be", 0.3728, 0.8273, 0.6148], ["O", 0.7104, 0.3227, 0.8434], ["Be", 0.1826, 0.0789, 0.8052], ["Nd", 0.9887, 0.9534, 0.9285], ["O", 0.9615, 0.5631, 0.8636], ["O", 0.9762, 0.097, 0.6562], ["O", 0.6206, 0.1459, 0.4725], ["Be", 0.3058, 0.151, 0.7297], ["Nd", 0.9751, 0.6811, 0.5342], ["O", 0.1283, 0.1029, 0.9714], ["Be", 0.1775, 0.1676, 0.9304], ["O", 0.1427, 0.1261, 0.475], ["O", 0.1736, 0.1997, 0.8377], ["Nd", 0.6167, 0.8219, 0.5396], ["O", 0.9318, 0.0236, 0.5175], ["O", 0.7235, 0.3124, 0.5222], ["O", 0.5781, 0.5326, 0.7387], ["O", 0.3008, 0.1449, 0.9055], ["O", 0.6148, 0.6588, 0.4902], ["Be", 0.9249, 0.6594, 0.6431], ["O", 0.0768, 0.0443, 0.7781], ["O", 0.6846, 0.6763, 0.5841], ["O", 0.8067, 0.8311, 0.5077], ["O", 0.0208, 0.2646, 0.5463], ["O", 0.2878, 0.9747, 0.5471], ["Be", 0.7289, 0.6883, 0.6268], ["O", 0.5031, 0.332, 0.8737], ["O", 0.0743, 0.8662, 0.8731], ["O", 0.2256, 0.5608, 0.9411], ["O", 0.8295, 0.7484, 0.6503], ["O", 0.3738, 0.7486, 0.6573], ["O", 0.9777, 0.795, 0.7333], ["Nd", 0.5235, 0.9892, 0.6789], ["Be", 0.8376, 0.3617, 0.6964], ["Be", 0.8206, 0.9515, 0.5269], ["Nd", 0.7457, 0.8452, 0.7702], ["O", 0.8705, 0.7041, 0.7966], ["O", 0.7764, 0.4958, 0.7888], ["O", 0.1926, 0.5023, 0.8397], ["O", 0.4563, 0.7687, 0.579], ["Be", 0.2106, 0.8555, 0.5507], ["O", 0.8424, 0.8693, 0.975], ["Be", 0.035, 0.3224, 0.9197], ["Nd", 0.2131, 0.1845, 0.5378], ["Nd", 0.4737, 0.0516, 0.9194], ["O", 0.9767, 0.5653, 0.749], ["O", 0.9215, 0.3508, 0.4751], ["Be", 0.6061, 0.2568, 0.8629], ["Nd", 0.1645, 0.0534, 0.6396], ["O", 0.3997, 0.1509, 0.5684], ["O", 0.6393, 0.3363, 0.7657], ["O", 0.9025, 0.9367, 0.8185], ["O", 0.6067, 0.5713, 0.864], ["Nd", 0.4659, 0.7201, 0.853], ["Nd", 0.5341, 0.4452, 0.8152], ["Be", 0.2807, 0.3679, 0.7581], ["Nd", 0.1819, 0.6968, 0.6476], ["O", 0.2396, 0.9933, 0.8399], ["Nd", 0.7856, 0.6495, 0.8571], ["O", 0.8808, 0.291, 0.7853], ["O", 0.7298, 0.9787, 0.5604], ["Nd", 0.9028, 0.9254, 0.682], ["Nd", 0.1826, 0.8751, 0.7435], ["O", 0.407, 0.4946, 0.6743], ["O", 0.1877, 0.4961, 0.6196], ["O", 0.365, 0.8245, 0.7707], ["O", 0.8124, 0.8091, 0.8969], ["Nd", 0.496, 0.6073, 0.6234], ["Be", 0.288, 0.5032, 0.8042], ["Be", 0.73, 0.7437, 0.6901], ["O", 0.3823, 0.0364, 0.7194], ["O", 0.2801, 0.7951, 0.8857], ["Be", 0.2188, 0.0984, 0.8713], ["O", 0.7533, 0.0773, 0.6413], ["O", 0.9673, 0.3921, 0.6884], ["O", 0.4806, 0.9342, 0.5028], ["O", 0.3925, 0.5486, 0.8911], ["Be", 0.9533, 0.0031, 0.7823], ["O", 0.9474, 0.6117, 0.6012], ["O", 0.8403, 0.5938, 0.4962], ["O", 0.3562, 0.2887, 0.7266]]}, "definitions": "The barrier for holes is the channel's valence edge less the insulator's, and that for electrons is the insulator's conduction edge less the channel's. By our own rule, the glass's valence edge passes over one filled level for every 20 anions, which in oxides usually puts it 0.2 to 0.7 eV under the highest, and with nitrogen can put it further. Its conduction edge passes over up to as many empty levels that are spread over fewer than ten atoms.", "run_times": ["r²SCAN and HSE06 on the channel's crystal in our DFT code (8 atoms): 28 s on 16 vCPUs (AMD EPYC).", "melt, quench and vibrations of the glass with PET-MAD, 6 runs (121 atoms): 1,303 to 3,117 s each on 4 vCPUs (AMD EPYC, Intel Xeon).", "r²SCAN relaxation of the glass in our DFT code, 6 runs (121 atoms): 171 to 820 s each on 16 vCPUs (AMD EPYC, Intel Xeon).", "levels of the glass in our DFT code, once with HSE06 and twice with dielectric-dependent PBE0, 6 runs (121 atoms): 179 to 429 s each on 16 vCPUs (AMD EPYC, Intel Xeon).", "melt and quench of the insulator on the channel with PET-MAD, 10 runs (265 atoms): 615 to 1,478 s each on 16 vCPUs (AMD EPYC, Intel Xeon).", "r²SCAN relaxation of the stack in our DFT code, 10 runs (265 atoms): 274 to 364 s each on 16 vCPUs (AMD EPYC, Intel Xeon)."]}